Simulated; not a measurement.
{"series": "Monolayers with Sc on the site of an anion", "what_changes": "the host", "about": "These values are gathered from the members' own records, and the series may have further members that aren't given here. A pair of members is compared in the methods that have both. The methods disagree on it if two put it in opposite orders, each by more than any stated margin, and it's otherwise too close to tell if one is within that margin. Signs are counted likewise. A percentage is null where the mean size is within the margin. Agreement between methods doesn't show that they're right.", "quantities": [{"quantity": "the neutral defect's formation energy, with every element from its own phase, in eV", "methods_and_checks": ["Plane-wave DFT, of single defects or pairs in free-standing monolayers, in cells of 72 to 252 sites at Γ, with no spin–orbit coupling. Each charge's lowest shape and spin was searched for, and charged cells are corrected to a lone defect. HSE06, r²SCAN+rVV10 and rev-vdW-DF2 are relaxed on their own lattices. The screened hybrid, whose exact exchange follows the sheet's screening, is a single point on HSE06's structure. X_Y is X on a site of Y, v a vacancy, ad an adatom and i an interstitial. The levels missed their lab check, by about 15% of the gap against 12 that were measured on substrates, and ordered those no better than chance. HSE06's type of doping was right in 24 of 26 cases. No formation energy was checked against a measurement."], "members": [{"member": "Sc_S in MoS₂", "HSE06": 1.63, "r²SCAN+rVV10": 1.72, "rev-vdW-DF2": 1.78}, {"member": "Sc_S in WS₂", "HSE06": 2.32, "r²SCAN+rVV10": 2.32, "rev-vdW-DF2": 2.33}, {"member": "Sc_Se in WSe₂", "HSE06": 2.23, "r²SCAN+rVV10": 2.17, "rev-vdW-DF2": 2.12}, {"member": "Sc_Se in MoSe₂", "HSE06": 1.7, "r²SCAN+rVV10": 1.74, "rev-vdW-DF2": 1.73}, {"member": "Sc_Te in MoTe₂", "HSE06": 1.34, "r²SCAN+rVV10": 1.37, "rev-vdW-DF2": 1.36}, {"member": "Sc_N in h-BN", "note": "At the charge 0 the same atoms were 1.2 eV lower as another defect, in HSE06, which isn't counted. The defect bends or strains the whole cell, so its energies depend on the cell's size, and a substrate would change them.", "HSE06": 9.67, "r²SCAN+rVV10": 9.74, "rev-vdW-DF2": 9.38}, {"member": "Sc_Se in InSe", "note": "At the charge 0 the same atoms were 1.0 eV lower as another defect, in HSE06, which isn't counted.", "HSE06": 2.99, "r²SCAN+rVV10": 2.89, "rev-vdW-DF2": 2.53}, {"member": "Sc_S in SnS₂", "note": "At the charge 0 the same atoms were 1.9 eV lower as another defect, in HSE06, which isn't counted.", "HSE06": 0.27, "r²SCAN+rVV10": 0.61, "rev-vdW-DF2": -0.13}], "agreement": {"margin": 0.1, "all methods": {"on_each_member's_sign": {"agree": 7, "disagree": 1}, "on_each_pair's_order": {"agree": 26, "disagree": 0, "too_close_to_tell": 2}}, "r²SCAN+rVV10 against HSE06": {"on_each_member's_sign": {"agree": 8, "disagree": 0}, "on_each_pair's_order": {"agree": 26, "disagree": 0, "too_close_to_tell": 2}, "mean_difference": 0.0513, "mean_absolute_difference_as_percent_of_the_mean_size": 3.3, "mean_absolute_difference_in_changes_between_members_as_percent_of_their_mean_size": 5.3}, "rev-vdW-DF2 against HSE06": {"on_each_member's_sign": {"agree": 7, "disagree": 1}, "on_each_pair's_order": {"agree": 26, "disagree": 0, "too_close_to_tell": 2}, "mean_difference": -0.131, "mean_absolute_difference_as_percent_of_the_mean_size": 6.6, "mean_absolute_difference_in_changes_between_members_as_percent_of_their_mean_size": 9.7}}}, {"quantity": "the (+1/0) level, in eV above the middle of each method's own gap", "methods_and_checks": ["Plane-wave DFT, of single defects or pairs in free-standing monolayers, in cells of 72 to 252 sites at Γ, with no spin–orbit coupling. Each charge's lowest shape and spin was searched for, and charged cells are corrected to a lone defect. HSE06, r²SCAN+rVV10 and rev-vdW-DF2 are relaxed on their own lattices. The screened hybrid, whose exact exchange follows the sheet's screening, is a single point on HSE06's structure. X_Y is X on a site of Y, v a vacancy, ad an adatom and i an interstitial. The levels missed their lab check, by about 15% of the gap against 12 that were measured on substrates, and ordered those no better than chance. HSE06's type of doping was right in 24 of 26 cases. No formation energy was checked against a measurement."], "members": [{"member": "Sc_S in MoS₂", "note": "HSE06's gap is 2.22 eV.", "HSE06": -0.59, "screened hybrid": -0.54, "r²SCAN+rVV10": -0.58, "rev-vdW-DF2": -0.65}, {"member": "Sc_S in WS₂", "note": "HSE06's gap is 2.36 eV. At the charge +1, r²SCAN+rVV10 has another shape or spin than HSE06, and rev-vdW-DF2 starts from that.", "HSE06": -0.65, "screened hybrid": -0.67, "r²SCAN+rVV10": -0.64, "rev-vdW-DF2": -0.73}, {"member": "Sc_Se in WSe₂", "note": "HSE06's gap is 2.08 eV.", "HSE06": -0.67, "screened hybrid": -0.63, "r²SCAN+rVV10": -0.63, "rev-vdW-DF2": -0.7}, {"member": "Sc_Se in MoSe₂", "note": "HSE06's gap is 1.98 eV.", "HSE06": -0.62, "screened hybrid": -0.56, "r²SCAN+rVV10": -0.57, "rev-vdW-DF2": -0.64}, {"member": "Sc_Te in MoTe₂", "note": "HSE06's gap is 1.57 eV.", "HSE06": -0.49, "screened hybrid": -0.42, "r²SCAN+rVV10": -0.44, "rev-vdW-DF2": -0.48}, {"member": "Sc_N in h-BN", "note": "HSE06's gap is 5.67 eV. At the charge 0 the same atoms were 1.2 eV lower as another defect, in HSE06, which isn't counted.", "HSE06": -0.8, "screened hybrid": -0.63, "r²SCAN+rVV10": -1.1, "rev-vdW-DF2": -0.93}, {"member": "Sc_Se in InSe", "note": "HSE06's gap is 2.27 eV. At the charge +1 the same atoms were 0.4 eV lower as another defect, in r²SCAN+rVV10's rough search, though against the neutral state the counted one then gained most of that in the main cell. At the charge 0 the same atoms were 1.0 eV lower as another defect, in HSE06, which isn't counted.", "HSE06": -0.03, "screened hybrid": -0.08, "r²SCAN+rVV10": -0.18}, {"member": "Sc_S in SnS₂", "note": "HSE06's gap is 2.52 eV. At the charge 0 the same atoms were 1.9 eV lower as another defect, in HSE06, which isn't counted.", "HSE06": 0.58, "screened hybrid": 0.57, "r²SCAN+rVV10": 0.47, "rev-vdW-DF2": 0.3}], "agreement": {"margin": 0.1, "all methods": {"on_each_member's_sign": {"agree": 7, "disagree": 0, "too_close_to_tell": 1}, "on_each_pair's_order": {"agree": 17, "disagree": 0, "too_close_to_tell": 11}}, "screened hybrid against HSE06": {"on_each_member's_sign": {"agree": 7, "disagree": 0, "too_close_to_tell": 1}, "on_each_pair's_order": {"agree": 17, "disagree": 0, "too_close_to_tell": 11}, "mean_difference": 0.0387, "mean_absolute_difference_as_percent_of_the_mean_size": 10.6, "mean_absolute_difference_in_changes_between_members_as_percent_of_their_mean_size": 16.5}, "r²SCAN+rVV10 against HSE06": {"on_each_member's_sign": {"agree": 7, "disagree": 0, "too_close_to_tell": 1}, "on_each_pair's_order": {"agree": 21, "disagree": 0, "too_close_to_tell": 7}, "mean_difference": -0.05, "mean_absolute_difference_as_percent_of_the_mean_size": 16.3, "mean_absolute_difference_in_changes_between_members_as_percent_of_their_mean_size": 29.2}, "rev-vdW-DF2 against HSE06": {"on_each_member's_sign": {"agree": 7, "disagree": 0}, "on_each_pair's_order": {"agree": 14, "disagree": 0, "too_close_to_tell": 7}, "mean_difference": -0.0843, "mean_absolute_difference_as_percent_of_the_mean_size": 13.9, "mean_absolute_difference_in_changes_between_members_as_percent_of_their_mean_size": 25.0}}}, {"quantity": "the (0/-1) level, in eV above the middle of each method's own gap", "methods_and_checks": ["Plane-wave DFT, of single defects or pairs in free-standing monolayers, in cells of 72 to 252 sites at Γ, with no spin–orbit coupling. Each charge's lowest shape and spin was searched for, and charged cells are corrected to a lone defect. HSE06, r²SCAN+rVV10 and rev-vdW-DF2 are relaxed on their own lattices. The screened hybrid, whose exact exchange follows the sheet's screening, is a single point on HSE06's structure. X_Y is X on a site of Y, v a vacancy, ad an adatom and i an interstitial. The levels missed their lab check, by about 15% of the gap against 12 that were measured on substrates, and ordered those no better than chance. HSE06's type of doping was right in 24 of 26 cases. No formation energy was checked against a measurement."], "members": [{"member": "Sc_S in MoS₂", "note": "HSE06's gap is 2.22 eV.", "HSE06": 0.55, "screened hybrid": 0.6, "r²SCAN+rVV10": 0.56, "rev-vdW-DF2": 0.48}, {"member": "Sc_S in WS₂", "note": "HSE06's gap is 2.36 eV.", "HSE06": 0.57, "screened hybrid": 0.6, "r²SCAN+rVV10": 0.58, "rev-vdW-DF2": 0.49}, {"member": "Sc_Se in WSe₂", "note": "HSE06's gap is 2.08 eV.", "HSE06": 0.42, "screened hybrid": 0.46, "r²SCAN+rVV10": 0.45, "rev-vdW-DF2": 0.37}, {"member": "Sc_Se in MoSe₂", "note": "HSE06's gap is 1.98 eV.", "HSE06": 0.39, "screened hybrid": 0.45, "r²SCAN+rVV10": 0.43, "rev-vdW-DF2": 0.35}, {"member": "Sc_Te in MoTe₂", "note": "HSE06's gap is 1.57 eV. At the charge -1, r²SCAN+rVV10 has another shape or spin than HSE06, and rev-vdW-DF2 starts from that.", "HSE06": 0.22, "screened hybrid": 0.4, "r²SCAN+rVV10": 0.3, "rev-vdW-DF2": 0.27}, {"member": "Sc_N in h-BN", "note": "HSE06's gap is 5.67 eV. At the charge 0 the same atoms were 1.2 eV lower as another defect, in HSE06, which isn't counted.", "HSE06": 1.81, "screened hybrid": 2.1, "r²SCAN+rVV10": 1.52, "rev-vdW-DF2": 1.52}, {"member": "Sc_Se in InSe", "note": "HSE06's gap is 2.27 eV. At the charge -1, r²SCAN+rVV10 has another shape or spin than HSE06, and rev-vdW-DF2 starts from that. At the charge 0 the same atoms were 1.0 eV lower as another defect, in HSE06, which isn't counted. At the charge -1 the same atoms were 1.2 eV lower as another defect, in r²SCAN+rVV10's rough search, which isn't counted.", "HSE06": 0.91, "screened hybrid": 0.98, "r²SCAN+rVV10": 0.84, "rev-vdW-DF2": 0.76}, {"member": "Sc_S in SnS₂", "note": "HSE06's gap is 2.52 eV. At the charge 0 the same atoms were 1.9 eV lower as another defect, in HSE06, which isn't counted. At the charge -1 the same atoms were 0.2 eV lower as another defect, in HSE06, which isn't counted.", "HSE06": 1.09, "screened hybrid": 1.01, "r²SCAN+rVV10": 0.86, "rev-vdW-DF2": 1.02}], "agreement": {"margin": 0.1, "all methods": {"on_each_member's_sign": {"agree": 8, "disagree": 0}, "on_each_pair's_order": {"agree": 23, "disagree": 0, "too_close_to_tell": 5}}, "screened hybrid against HSE06": {"on_each_member's_sign": {"agree": 8, "disagree": 0}, "on_each_pair's_order": {"agree": 23, "disagree": 0, "too_close_to_tell": 5}, "mean_difference": 0.08, "mean_absolute_difference_as_percent_of_the_mean_size": 13.4, "mean_absolute_difference_in_changes_between_members_as_percent_of_their_mean_size": 21.3}, "r²SCAN+rVV10 against HSE06": {"on_each_member's_sign": {"agree": 8, "disagree": 0}, "on_each_pair's_order": {"agree": 25, "disagree": 0, "too_close_to_tell": 3}, "mean_difference": -0.0525, "mean_absolute_difference_as_percent_of_the_mean_size": 12.8, "mean_absolute_difference_in_changes_between_members_as_percent_of_their_mean_size": 26.3}, "rev-vdW-DF2 against HSE06": {"on_each_member's_sign": {"agree": 8, "disagree": 0}, "on_each_pair's_order": {"agree": 24, "disagree": 0, "too_close_to_tell": 4}, "mean_difference": -0.0875, "mean_absolute_difference_as_percent_of_the_mean_size": 13.4, "mean_absolute_difference_in_changes_between_members_as_percent_of_their_mean_size": 18.7}}}]}